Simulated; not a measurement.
{"formula": "Na2AgSnCl8", "space_group": "P-1", "property": "magnetic ground state among collinear orders", "method": {"name": "r²SCAN+rVV10", "program": "dft", "known_error": "On insulators without a U in our tests, it told rightly whether a magnet has a net moment or is an antiferromagnet in 124 of 135, missed measured ordered moments by 0.4 μB on average, and gave an order to 9 of 22 that really have none. Its competing phases and elements may have used any of our builds. Put on one zero, their energies agreed within 0.13 meV per atom in nine of ten, but about one magnetic run in fifty ended in another state."}, "notes": ["The moments are spins alone, and a site's is that within a sphere whose radius is about 0.4 of its atom's shortest bond.", "A label such as Cl1 counts that element's sites, in the structure's order.", "The values with spin–orbit coupling rest on a further run, with no atom moved and the spins started along c. All the others leave it out.", "Without a U, the gap in r²SCAN+rVV10 of a compound with moments on an open d shell can be several times too narrow."], "caution": "Some of these results are doubtful; see the notes after them.", "structure": {"cell": {"a": 6.414, "b": 6.897, "c": 7.782, "alpha": 71.89, "beta": 69.83, "gamma": 72.33}, "sites": [["Na", "2i", 0.44, 0.3811, 0.2868], ["Ag", "1a", 0, 0, 0], ["Sn", "1b", 0, 0, 0.5], ["Cl", "2i", 0.2352, 0.0884, 0.6498], ["Cl", "2i", 0.2154, 0.6388, 0.5481], ["Cl", "2i", 0.2713, 0.0876, 0.1966], ["Cl", "2i", 0.2123, 0.6467, 0.032]], "relaxed_in": "r²SCAN+rVV10", "starting_structure": "a calculated one from the Alexandria database"}, "values": {"magnetic_order": "antiferromagnetic", "kind_of_order_is_decided_in_this_method": true, "net_moment_μB_per_formula_unit": 0.0, "site_moments_μB": {"Ag": [0.37, -0.37], "Cl1": [0.08, -0.08], "Cl4": [0.13, -0.13]}, "with_spin_orbit": {"sizes_of_spin_moments_μB": {"Ag": 0.37}}, "without_it_on_the_same_k_points": {"sizes_of_spin_moments_μB": {"Ag": 0.37}}, "list_of_orders": [{"order": "the ground state's order (spins opposed in none of the Ag–Ag pairs at 6.41 Å, all at 6.90 Å and all at 7.78 Å)", "energy_meV_per_magnetic_atom": -8.6}, {"order": "spins opposed in all of the Ag–Ag pairs at 6.41 Å, none at 6.90 Å and all at 7.78 Å", "energy_meV_per_magnetic_atom": -7.3}, {"order": "spins opposed in none of the Ag–Ag pairs at 6.41 Å, none at 6.90 Å and all at 7.78 Å", "energy_meV_per_magnetic_atom": -5.5}, {"order": "spins opposed in all of the Ag–Ag pairs at 6.41 Å, none at 6.90 Å and none at 7.78 Å", "energy_meV_per_magnetic_atom": -4.7}, {"order": "parallel spins", "energy_meV_per_magnetic_atom": 0}]}, "ground_state": {"method": "r²SCAN+rVV10", "program": "dft", "energy_above_hull_meV_per_atom": 47}, "notes_on_the_results": {"notes": ["By their coarse meshes of k-points, the list's energies can be several meV off.", "The crystal's relaxation moved far from the starting structure.", "Spins are parallel out to 6.41 Å, and opposed in all of the Ag–Ag pairs at 6.90 Å and in all at 7.78 Å. The spins form alternating (011) layers, 5.4 Å apart. With its spins parallel, the net moment is 1.00 μB per formula unit, which counts the spin outside the spheres too.", "This is the lowest state found from 13 collinear starts. The list's distances and energies, per Ag, are from rougher runs with fewer k-points, on the structure relaxed from parallel spins. With the full k-points, and relaxed only where that promised a gain, this state lies 8.7 meV per Ag below parallel spins. Relaxing this order promised next to no gain, so its structure is the one to which the parallel start relaxed. The list leaves out further states, from −4.2 up."]}}